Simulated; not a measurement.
{"formula": "CsRhIrSb2", "space_group": "I-4m2", "property": "electric field gradients and quadrupole couplings", "method": {"name": "r²SCAN+rVV10", "program": "dft", "known_error": "These runs use's own PAW data, which differ from the ground state's."}, "notes": ["The gradients are for atoms at rest. Vzz is the tensor's principal value of largest size. A coupling is the size of eQVzz/h, for the isotope's tabulated quadrupole moment Q (Stone, IAEA, INDC(NDS)-0833, 2021).", "Spin–orbit coupling is left out, which can move the gradients at and beside Ir and Sb. In our tests it moved some heavy elements' by next to nothing, and Bi's in Bi₂Se₃ by over half."], "caution": "Some of these results are doubtful; see the notes after them.", "values": {"sites": {"Cs": {"Vzz_1e21_V_per_m2": -7.67, "asymmetry": 0.0, "isotope": "133Cs", "quadrupole_coupling_size_MHz": 0.636, "highest_NQR_line_MHz": 0.136}, "Rh": {"Vzz_1e21_V_per_m2": 3.14, "asymmetry": 0.0}, "Ir": {"Vzz_1e21_V_per_m2": 10.7, "asymmetry": 0.0, "Vzz_axis": "along c", "isotope": "191Ir", "quadrupole_coupling_size_MHz": 211, "highest_NQR_line_MHz": 105}, "Sb": {"Vzz_1e21_V_per_m2": -10.3, "asymmetry": 0.11, "isotope": "121Sb", "quadrupole_coupling_size_MHz": 135, "highest_NQR_line_MHz": 40.3}}}, "structure": {"cell": {"a": 4.164, "c": 15.742}, "sites": [["Cs", "2a", 0, 0, 0], ["Rh", "2c", 0, 0.5, 0.25], ["Ir", "2d", 0, 0.5, 0.75], ["Sb", "4e", 0, 0, 0.3471]], "relaxed_in": "r²SCAN+rVV10", "starting_structure": "a calculated one from the Open Quantum Materials Database"}, "ground_state": {"method": "r²SCAN+rVV10", "program": "dft", "energy_above_hull_meV_per_atom": 0, "magnetic_order": "none"}, "notes_on_the_results": {"notes": ["By Löwdin's projections in the DFT code, Ir's d orbitals hold 8.16 electrons, and dxy + dx²−y² − (dxz + dyz)/2 − dz² is −0.13, with z along the axis of Vzz. These counts move charge from anions to cations, so they compare only between sites with like neighbours, and to about 0.03 electron. A positive imbalance makes Vzz more positive, but uneven p orbitals, which aren't counted, often outweigh it.", "The gradient at Ir is less sure than the known error says.", "At Cs, Rh and Sb, a coarser mesh of k-points may change the gradient by up to a quarter, or by 0.04 × 10²¹ V/m² where it is small."]}, "run_times": {"this_property": ["r²SCAN+rVV10 single point with electric field gradients (5 atoms, 3,087 k-points): 1.9 min on 4 vCPUs (Intel Xeon).", "r²SCAN+rVV10 single point with electric field gradients on a coarser k-mesh as a check (5 atoms, 1,600 k-points): 45 s on 4 vCPUs (Intel Xeon).", "r²SCAN+rVV10 single point (5 atoms, 800 k-points): 46 s on 4 vCPUs (Intel Xeon).", "Together these used 13 vCPU-minutes."]}}